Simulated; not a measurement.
{"series": "the O 1s line of O that is bonded to two Al and two Hf at an interface, from that of the amorphous HfO₂ there, by the stack", "what_changes": "the stack, and the atom's own place and strain", "about": "These values are gathered from the members' own records, and the series may have further members that aren't given here. A pair of members is compared in the methods that have both. The methods disagree on it if two put it in opposite orders, each by more than any stated margin, and it's otherwise too close to tell if one is within that margin. Signs are counted likewise. A percentage is null where the mean size is within the margin. Agreement between methods doesn't show that they're right.", "quantities": [{"quantity": "its shift, in eV", "methods_and_checks": ["XPS binding energies by ΔSCF in VASP 6.6.1, with plane waves to 420 eV and PAW potentials, in the screened hybrid HSE06, the meta-GGA r²SCAN and the GGA PBEsol, each self-consistent. A binding energy is the total energy with one core electron taken from one atom, less the ground state's, with the atoms held. The valence electrons relax about the hole. The hole is spherical and has no spin, and the other core electrons are frozen, so there are no multiplets, spin–orbit splittings, satellites or widths. The structures were relaxed beforehand in our DFT code's HSE06. The runs have the one k-point (¼, ¼, ¼). The electron leaves the cell, and the hole's periodic images are removed by this study's own solution of Komsa and Pasquarello's model, with the layers' calculated optical permittivities. That leaves a lone hole at its nearest interface, with the thick layer on each side going on for ever, and with any layer of under 8.5 Å between them as it is. No layer has free carriers. Each binding energy is calculated as a difference from the same line in a gas, and put on an absolute scale by the measured O 1s at 539.9 eV in H₂O (as given in Huang, J. Chem. Theory Comput., 20, 7990, 2024). A shift uses no measured value. The valence edge of amorphous HfO₂ is its bulk's, at the layer's middle in the clean stack, in each functional's own bands, and a crystal's includes spin–orbit coupling. Its distance from this cell's last filled level is our DFT code's, with r²SCAN's for PBEsol. A measurement from the Fermi level is higher by that level's height over the edge. Against measurements, this study's HSE06 values (r²SCAN's at metals) were off on average by 0.32 eV (28.4%) in 55 shifts of atoms at interfaces or defects (with the right sign in 50 of the 51 of 0.3 eV or more), 0.33 eV (12.1%) in 16 shifts between layers (with the right sign in 16 of the 16 of 0.3 eV or more) and 0.42 eV (42% of a typical shift of 1 eV) in 38 lines counted from another element's or from a metal's Fermi level. Our marks are 25% with nine right signs in ten for each of the first two groups, and 0.5 eV for the third. By those, the first misses. Without GeO₂'s values, whose miss led us to change Ge's PAW file, the first group was 0.29 eV (26.6%) off, and the first misses. 49 more measured values have no calculated one. A measured peak's assignment to a bonding is itself often inferred, and some were measured on another shell, as Ga's and Ge's 3d. Of the shifts in the first two groups, O's 12 were 0.50 eV (32.1%) off. As a test of the frozen core, HSE06's shifts between gas molecules were set against all-electron ΔSCF in PySCF: O 1s was, on average over 15 shifts, 0.02 eV (1%) off. Each value is one atom's, in one small model, and atoms of one bonding differ by a few tenths of an eV in a glass. The core is frozen but for the hole."], "members": [{"member": "O110 in a stack of amorphous HfO₂ on amorphous Al₂O₃, 0.3 Å into the amorphous HfO₂ from interface 1", "HSE06": 0.63, "r²SCAN": 0.62, "PBEsol": 0.6}, {"member": "O91 in a stack of amorphous HfO₂ on amorphous Al₂O₃, 0.2 Å into the amorphous HfO₂ from interface 2", "HSE06": 1.34, "r²SCAN": 1.33, "PBEsol": 1.27}], "agreement": {"margin": 0.1, "all methods": {"on_each_member's_sign": {"agree": 2, "disagree": 0}, "on_each_pair's_order": {"agree": 1, "disagree": 0}}, "r²SCAN against HSE06": {"on_each_member's_sign": {"agree": 2, "disagree": 0}, "on_each_pair's_order": {"agree": 1, "disagree": 0}, "mean_difference": -0.01, "mean_absolute_difference_as_percent_of_the_mean_size": 1.0, "mean_absolute_difference_in_changes_between_members_as_percent_of_their_mean_size": 0.0}, "PBEsol against HSE06": {"on_each_member's_sign": {"agree": 2, "disagree": 0}, "on_each_pair's_order": {"agree": 1, "disagree": 0}, "mean_difference": -0.05, "mean_absolute_difference_as_percent_of_the_mean_size": 5.1, "mean_absolute_difference_in_changes_between_members_as_percent_of_their_mean_size": 5.6}}}]}